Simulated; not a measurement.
{"formula": "Cs2Fe(SO4)2·6H2O", "space_group": "P2_1/c", "property": "surface energy and band edges", "of": {"face": "(0 1 0)", "termination": "O, with OH at 0.68 Å beneath it as cut"}, "method": {"name": "r²SCAN+U (U = 2.5 eV on Fe) on a slab, with HSE06 for the band edges that are marked so", "program": "dft", "known_error": "Magnets with a gap are untested, and on ten faces of other crystals ionisation energies were on average 0.8 eV too low in r²SCAN and 0.4 eV off in HSE06, and up to 1.7 and 1.1 too low. No slab in those tests had a U."}, "notes": ["The slab was started in the crystal's magnetic order, and no other was tried at the face.", "The band edges are the crystal's own, and leave out the face's states in the gap.", "The moments are sizes, for each element's outermost atoms, however deep those lie. Each is within a sphere whose radius is about 0.4 of its atom's shortest bond, so a change in that bond at the face changes the value by that alone.", "The cut breaks 7.0 Cs–O (3.12 to 3.34 Å) bonds per nm², besides 7.0 H···O (1.68 to 1.75 Å) hydrogen bonds, for the two new faces together.", "The slab is bare and stoichiometric. A learned potential (PET-OMat) chose its cut and starting positions, from which r²SCAN+U relaxed it, with its middle held. A reconstruction may have been missed.", "The remaining notes are on the crystal's structure and ground state.", "In our tests on oxides, the gap in r²SCAN with a U missed measured ones by 0.5 eV on average, and was about as often too wide as too narrow.", "r²SCAN+U can choose the wrong magnetic order, or give one to a crystal that really has none."], "caution": "Some of these results are doubtful; see the notes after them.", "structure": {"cell": {"a": 6.387, "b": 12.847, "c": 9.329, "beta": 106.61}, "sites": [["Cs", "4e", 0.3546, 0.1443, 0.63], ["Fe", "2a", 0, 0, 0], ["H", "4e", 0.019, 0.6843, 0.6558], ["H", "4e", 0.0779, 0.5979, 0.7795], ["H", "4e", 0.0956, 0.1306, 0.2401], ["H", "4e", 0.3238, 0.1024, 0.2122], ["H", "4e", 0.3113, 0.6418, 0.524], ["H", "4e", 0.3325, 0.5647, 0.4006], ["S", "4e", 0.2581, 0.6453, 0.1041], ["O", "4e", 0.0029, 0.1103, 0.8256], ["O", "4e", 0.0566, 0.6818, 0.1385], ["O", "4e", 0.1685, 0.1164, 0.1632], ["O", "4e", 0.2018, 0.579, 0.9692], ["O", "4e", 0.2944, 0.5678, 0.4953], ["O", "4e", 0.3882, 0.7362, 0.0823], ["O", "4e", 0.3931, 0.5831, 0.2325]], "relaxed_in": "r²SCAN+U (U = 2.5 eV on Fe)", "starting_structure": "a measured one from the Crystallography Open Database", "slab": {"atoms": 124, "thickness_A": 25.7, "surface_cell": {"a": 6.39, "b": 9.33, "gamma": 106.6}}}, "values": {"surface_energy_J_per_m2": 0.32, "ionisation_energy_eV": 5.09, "electron_affinity_eV": 1.44, "ionisation_energy_hse06_eV": 5.35, "electron_affinity_hse06_eV": 1.03, "gap_at_face_eV": 3.39, "empty_surface_states_below_conduction_bottom_eV": 0.27, "tensile_surface_stress_averaged_over_directions_N_per_m": 0.4, "outer_atoms_move_out_from_slab_middle_A": {"O": -0.02}, "moment_within_spheres_of_topmost_atoms_μB": {"Fe": 3.51}, "their_moment_within_spheres_in_the_crystal_μB": {"Fe": 3.5}}, "ground_state": {"method": "r²SCAN+U", "program": "dft", "energy_above_hull_meV_per_atom": 0, "magnetic_order": "ferromagnetic", "kind_of_order_is_decided_in_this_method": false}, "notes_on_the_results": {"notes": ["In HSE06 the crystal and the slab may have their open shells in different states, so its band edges are less sure.", "In the slab's middle, the orbitals that have a U started from the crystal's own filling. Near its faces they went on from a thinner slab's, which had started from that too. The free atoms were slightly shaken. Some or all of the outer Fe ions ended in another filling than the crystal's. The outer ions' other fillings weren't searched, and one may lie lower.", "The remaining notes are on the crystal's structure and ground state.", "The magnetic order is undecided, since the lowest states are too close to rank with confidence."]}, "run_times": {"this_property": ["The learned potential PET-OMat, first guess at the structure, which DFT may not use (62 atoms): 20 s on 4 vCPUs (AMD EPYC).", "The learned potential PET-OMat, screening and relaxations of candidate slabs, 5 runs: from 9 s (at most 96 atoms) to 32 min (at most 200 atoms, 13 faces) on 16 vCPUs, summing to 45 min.", "r²SCAN+U relaxation in a fixed cell, 8 runs (spin-polarised): from 1.9 min (62 atoms, 6 k-points, cell with vacuum, 9 steps) to 41 min (124 atoms, 6 k-points, cell with vacuum, 28 steps) on 16 vCPUs, summing to 90 min.", "r²SCAN+U relaxation in a fixed cell, 2 runs (310 atoms, 4 k-points, spin-polarised, cell with vacuum): 14 min (6 steps) and 15 min (10 steps) on 32 vCPUs.", "r²SCAN+U single point, 13 runs (spin-polarised): from 23 s (62 atoms, 4 k-points, cell with vacuum) to 9.0 min (310 atoms, 4 k-points, cell with vacuum) on 16 vCPUs, summing to 34 min.", "r²SCAN+U single point with band energies, 5 runs (spin-polarised): from 16 s (62 atoms, 8 k-points, bands at 1 k-point) to 20 min (310 atoms, 4 k-points, bands at 14 k-points, cell with vacuum) on 16 vCPUs (AMD EPYC), summing to 45 min.", "HSE06 single point with band energies (62 atoms, 8 k-points, bands at 1 k-point, spin-polarised): 72 s on 32 vCPUs (AMD EPYC).", "HSE06 single point, 2 runs (186 atoms, 1 k-point, spin-polarised, cell with vacuum): 33 to 63 min each on 32 vCPUs.", "HSE06 single point (62 atoms, 4 k-points, spin-polarised, cell with vacuum): 39 min on 16 vCPUs (AMD EPYC).", "HSE06 single point, with its SCF unconverged (186 atoms, 1 k-point, spin-polarised, cell with vacuum): 8.0 min on 32 vCPUs (Intel Xeon).", "Together these used 140 vCPU-hours.", "These runs were for 4 cuts of its faces together."]}}